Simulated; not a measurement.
{"formula": "LiSn2As2", "space_group": "R-3m", "property": "relaxed structure and ground state", "method": {"name": "vdW-DF3-opt2", "program": "VASP 6.6.1", "in_general": "The crystal is relaxed with density functional theory in VASP, a plane-wave PAW code, using vdW-DF3-opt2, a nonlocal van der Waals functional, with spin. DFT starts from a learned potential's guess (PET-MAD or PET-OMat) where that lies near the starting structure, and from the starting structure too where the guess goes far. A few collinear magnetic orders are tried wherever a moment survives, and the relaxation keeps the starting symmetry unless such an order lowers it. All this is at 0 K, for perfectly ordered crystals, without zero-point energy, spin–orbit coupling or a Hubbard U. VASP gives the energies, forces and stresses, and our own optimiser moves the atoms and the cell, with the stress corrected for the finite cutoff.", "caveats": ["The real crystal has Sn in place of some of this Li. This is the ideal LiSn₂As₂."]}, "structure": {"cell": {"a": 4.016, "c": 25.261}, "sites": [["Li", "3a", 0, 0, 0], ["Sn", "6c", 0, 0, 0.2149], ["As", "6c", 0, 0, 0.3958]], "relaxed_in": "vdW-DF3-opt2", "starting_structure": "a calculated one, made by putting other elements into a structure from the Materials Project or the Crystallography Open Database and relaxing it with the learned potential PET-OMat", "before_relaxation": {"space_group": "R-3m", "cell": {"a": 4.015, "c": 26.041}, "sites": [["Li", "3a", 0, 0, 0], ["Sn", "6c", 0, 0, 0.2144], ["As", "6c", 0, 0, 0.3977]]}}, "values": {"volume_Å3_per_atom": 23.52, "density_g_per_cm3": 5.57, "formation_energy_eV_per_atom": -0.276, "band_gap_eV": 0.0, "magnetic_order": "none"}, "notes_on_the_results": {"notes": ["Relaxed LiSn₂As₂: space group R-3m, 5 atoms in the primitive cell, 23.52 Å³ per atom, 5.57 g/cm³", "Neighbours: Li has 6 As at 2.81 Å [LiAs₆ octahedron]. Sn has 3 As at 2.72 Å and 3 Sn at 3.36 Å. As has 3 Sn at 2.72 Å and 3 Li at 2.81 Å. The shortest Li–Sn distance is 3.78 Å.", "The strongest bonds, judged by their lengths, form layers, and the shortest contact between those is Sn–Sn at 3.36 Å.", "Formation energy: −0.276 eV per atom, from bcc Li (space group Im-3m), white Sn (space group I4_1/amd; vdW-DF3-opt2 puts this form 13 meV per atom lower than grey Sn) and grey As (space group R-3m).", "Magnetism: no moments survive from a start with parallel spins.", "Band gap (vdW-DF3-opt2): none, so it is a metal. The density of states at the Fermi level, averaged over about 0.1 eV, is 0.33 per eV per atom."]}, "run_times": {"this_calculation": ["The learned potential PET-MAD, first guess at the structure, which DFT may not use (5 atoms): 10 s on 4 vCPUs (Intel Xeon).", "VASP, vdW-DF3-opt2 single point (5 atoms, 49 k-points, spin-polarised, light settings): 19 s on 16 vCPUs (AMD EPYC).", "The learned potential PET-OMat, finite-difference Hessian to precondition DFT's relaxation, 2 runs (5 atoms): 8 s each on 4 vCPUs (AMD EPYC).", "VASP, vdW-DF3-opt2 relaxation, 2 runs (5 atoms): 2.5 min (200 k-points, 5 steps) and 2.5 min (400 k-points, 4 steps) on 16 vCPUs (AMD EPYC).", "VASP, vdW-DF3-opt2 single point with band energies (5 atoms, 400 k-points, bands at 150 k-points): 81 s on 16 vCPUs (AMD EPYC).", "Together these used 1.8 vCPU-hours."]}}